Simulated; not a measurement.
{"formula": "ZrGe2O6", "space_group": "C2/c", "property": "point defect", "of": {"defect": "Ge on Zr's site"}, "method": {"name": "DD-RSH-CAM supercell at one k-point, with the atoms held where r²SCAN left them after a search in PBEsol, and corrected for its size", "program": "VASP 6.6.1, with our DFT code for the band gap and the permittivities, and pydefect 0.10.1 for the correction"}, "notes": ["Charges from +2 to −2 were calculated, in a supercell of 72 atoms whose images lie 10.2 Å apart. There, at one mean-value k-point, away from Γ, VASP relaxed 18 defect structures with PBEsol, and then, with r²SCAN, the best at each charge that the defect held. A relaxation stops, often at its first step in the second functional, once it is predicted to gain under 4 meV more in the first or 8 meV in the second, and that gain is counted. One that runs out of steps may have up to 50 meV left. The size correction (after Kumagai and Oba) uses a static permittivity of 7.7 to 9.5 by axis.", "An electron that might trap itself beside it wasn't sought. This Ge has no valence electron left to give once the defect's charge is 0, so at +2 the further holes are on the host's atoms. Only the nearest neighbours are listed, so longer bonds may be left out.", "The remaining notes are on the crystal's structure and ground state.", "The gap in r²SCAN is typically 20 to 30% too narrow, by our tests."], "caution": "Some of these results are doubtful; see the notes after them.", "values": {"host_band_gap_eV": 8.2, "stable_charges": [2, 1, 0, -2], "transition_levels": [{"charges": "+2/+1", "above_valence_band_eV": 1.46, "below_conduction_band_eV": 6.73}, {"charges": "+1/0", "above_valence_band_eV": 2.31, "below_conduction_band_eV": 5.89}, {"charges": "0/-2", "above_valence_band_eV": 6.47, "below_conduction_band_eV": 1.73}]}, "structure": {"cell": {"a": 10.239, "b": 9.358, "c": 5.659, "beta": 109.38}, "sites": [["Zr", "4e", 0, 0.1094, 0.25], ["Ge", "8f", 0.2014, 0.4182, 0.2507], ["O", "8f", 0.1159, 0.0618, 0.6303], ["O", "8f", 0.1339, 0.492, 0.9538], ["O", "8f", 0.1455, 0.2426, 0.23]], "relaxed_in": "r²SCAN", "starting_structure": "a calculated one from the Alexandria database"}, "ground_state": {"method": "r²SCAN", "program": "our DFT code", "energy_above_hull_meV_per_atom": 69, "magnetic_order": "none"}, "notes_on_the_results": {"notes": ["VASP then ran DD-RSH-CAM on five of the defect's structures and on the perfect cell, with the atoms held. Those are the states that were stable in r²SCAN or might become so, and the hybrid hasn't tested any other charge. The valence-band top is the perfect cell's highest level, moved by r²SCAN's step from its k-point to the true top, and the gap of 8.2 eV is DD-RSH-CAM's by our DFT code. DD-RSH-CAM's share of exact exchange falls from 100% at short range to 31% at long range, which is the inverse of the crystal's electronic permittivity, and is half way between at 0.4 Å. Where a band edge is made of d levels whose shell isn't full, DD-RSH-CAM's gap can be far too wide: by 1 to 3 eV in the monoxides from MnO to NiO (Liu et al., 2020, J. Phys.: Condens. Matter 32, 015502). In our tests it is 0.7 eV too wide in TiO₂, whose shell is empty, and in LiCoO₂, whose cobalt has no moment, it is 6.5 eV where HSE06 gives 4.2.", "As the Fermi level rises through the gap, the defect's charge goes from +2 to +1, then 0, then −2. (+2/+1) lies 1.46 eV above the valence-band top and 6.73 eV below the conduction-band bottom. (+1/0) lies 2.31 eV above the valence-band top and 5.89 eV below the conduction-band bottom. (0/−2) lies 6.47 eV above the valence-band top and 1.73 eV below the conduction-band bottom. It takes more than one electron at once (negative U), and there the charge −1 lies 0.11 eV higher.", "Counting from the valence-band top, the study from r²SCAN's energies, in HSE06's gap of 6.1 eV, has (+1/0) at 1.12 eV; (0/−2) at 4.91 eV. That puts (+1/0) 4.93 eV and (0/−2) 1.14 eV below HSE06's conduction-band bottom. That study's energy at a charge of +1 isn't plain r²SCAN's, whose self-interaction tends to spread a carrier. The trapped hole's energy is taken from its orbital, as calculated in the same structure without that carrier.", "At a charge of 0, it has 6 O at 1.85 to 2.04 Å, where Zr had 6 O at 1.97 to 2.23 Å. At a charge of +1, with one unpaired electron and 89% of the atoms' spin on one O, it has 6 O at 1.83 to 2.06 Å, where Zr had 6 O at 1.97 to 2.23 Å. At a charge of −2, it has 4 O at 2.02 to 2.33 Å, where Zr had 6 O at 1.97 to 2.23 Å (of which 2 O are now 2.52 Å away). At a charge of +2, it has 6 O at 1.86 to 2.04 Å, where Zr had 6 O at 1.97 to 2.23 Å, and lies 0.4 Å off the site, and 2 O atoms have moved 0.9 Å off their sites, and two O have formed a bond of 1.56 Å.", "At a charge of +2, DD-RSH-CAM leaves a force of 2.2 eV/Å, net of any in the perfect cell, on an atom, so that state might gain up to some tenths of an eV by relaxing. With self-interaction taken out, the study in r²SCAN traps a hole 1.12 eV from the valence-band top, at a charge of +1. Methods can differ by half an eV or more on such a carrier, even on one structure.", "In the study in r²SCAN, the last hole at a charge of +2 is bound hardly more deeply, if at all, than one that traps itself in the perfect crystal, which gains 0.86 eV with its self-interaction avoided. So it may belong or pass to the host, and that charge may not be stable."], "on_the_method": {"known_error": "This sort of defect wasn't checked systematically, but donors' levels deeper than 0.1 eV were 0.4 eV from measured ones on average, and anion vacancies' 0.2 eV."}}, "run_times": {"this_property": ["Our DFT code, r²SCAN DFPT permittivity and Born charges with their ground state (18 atoms, 36 k-points, further k-points of its own for the field's response): 20 s on 16 vCPUs (AMD EPYC).", "Our DFT code, RPA@r²SCAN dielectric matrix at one q-point with its ground state (18 atoms, 2 k-points, 1,067 empty bands, 150 eV screening cutoff): 24 s on 16 vCPUs (AMD EPYC).", "Our DFT code, DD-RSH-CAM single point (18 atoms, 24 k-points): 51 s on 16 vCPUs (AMD EPYC).", "Our DFT code, DD-RSH-CAM's screened stand-in single point with band energies (18 atoms, 24 k-points, bands at 1 k-point): 75 s on 16 vCPUs (AMD EPYC).", "Our DFT code, r²SCAN single point (18 atoms, 36 k-points): 9 s on 4 vCPUs (AMD EPYC).", "Our DFT code, HSE06 single point with band energies (18 atoms, 24 k-points, bands at 1 k-point): 59 s on 16 vCPUs (AMD EPYC).", "Our DFT code, r²SCAN single point with band energies (18 atoms, 75 k-points, bands at 4 k-points): 16 s on 4 vCPUs (AMD EPYC).", "Our DFT code, r²SCAN DFPT Γ-point phonons, permittivity and Born charges with their ground state (18 atoms, 36 k-points, further k-points of its own for the field's response): 51 s on 16 vCPUs (AMD EPYC).", "pydefect, finite-size charge corrections, 26 runs: 2 to 6 s each on 4 vCPUs (AMD EPYC), summing to 77 s.", "Its runs, timed or not, include those on the perfect crystal, and the semilocal search for the defect's structures."]}}